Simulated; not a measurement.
{"formula": "C19H10BrCl3O", "space_group": "P-1", "property": "relaxed structure and formation energy", "method": {"name": "r²SCAN+rVV10", "program": "dft", "known_error": "On molecular and organic crystals with hydrogen in our tests, none with a Hubbard U, it put 14 formation energies 0.1 eV per atom below their measured enthalpies, and made volumes 5% too small, on average. Its competing phases and elements may have used any of our builds. Put on one zero, their energies agreed within 0.13 meV per atom in nine of ten, but about one magnetic run in fifty ended in another state."}, "notes": ["The hull is built from a list of measured and predicted phases of these elements, in the same method. Most of those were relaxed by a learned potential and then loosely by DFT, which in a few left the potential's cell as it was.", "The formation energy leaves out zero-point energy, which matters with so much hydrogen.", "The cohesive energy is relative to free atoms, and not to free molecules.", "An organic compound can lie far above the hull and still keep, since its bonds change only over high barriers.", "The groups are judged by their atoms' distances, and leave out bonds to metals.", "A label such as C1 counts that element's sites, in the structure's order.", "The formation energy is relative to graphite, H₂ molecules, O₂ molecules, solid Br₂ and Cl₂ molecules.", "Our list of phases has no other structure of this formula, so none was compared.", "In a crystal of molecules, the gap in r²SCAN+rVV10 was typically 35 to 45% narrower than by G₀W₀ in our tests."], "values": {"formation_energy_eV_per_atom": -0.029, "energy_above_hull_meV_per_atom": 242, "cohesive_energy_eV_per_atom": 5.27, "band_gap_eV": 2.32, "gap_is_direct": false, "least_direct_gap_eV": 2.44, "density_g_per_cm3": 1.78, "volume_Å3_per_atom": 12.08, "magnetic_order": "none", "covalent_groups_of_non_metals_per_formula_unit": {"C19H10BrCl3O": 1}, "dimensions_of_bonding": 0, "is_polar": false, "nearest_neighbours_Å": {"C–H": 1.08, "C–O": 1.22, "C–C": 1.33, "C–Cl": 1.72, "C–Br": 1.9}, "neighbours": {"C1, C2, C5, C6, C7, C8, C9, C12, C18 and C19": "1 H at 1.08 to 1.09 Å and 2 C at 1.33 to 1.47 Å (C–C–C 118 to 123°)", "C3, C10, C11, C14 and C16": "3 C at 1.39 to 1.49 Å", "C4": "2 C at 1.39 Å (122° apart) and 1 Br at 1.90 Å", "C13": "1 C at 1.33 Å and 2 Cl at 1.72 and 1.73 Å", "C15": "1 O at 1.22 Å and 2 C at 1.48 and 1.49 Å", "C17": "2 C at 1.37 and 1.41 Å (122° apart) and 1 Cl at 1.74 Å", "H1, H2, H3, H4, H5, H6, H7, H8, H9 and H10": "1 C at 1.08 to 1.09 Å", "O": "1 C at 1.22 Å", "Br": "1 C at 1.90 Å", "Cl1, Cl2 and Cl3": "1 C at 1.72 to 1.74 Å"}, "lowest_mixture_of_other_formulas": [{"formula": "C", "share_of_atoms": 0.529}, {"formula": "HCl", "space_group": "Cmc2_1", "share_of_atoms": 0.176, "formation_energy_eV_per_atom": -0.632, "structure_is_from": "the Materials Project"}, {"formula": "CH4", "space_group": "I-43m", "share_of_atoms": 0.147, "formation_energy_eV_per_atom": -0.258, "structure_is_from": "the Materials Project"}, {"formula": "(H3O)Br", "space_group": "R3m", "share_of_atoms": 0.147, "formation_energy_eV_per_atom": -0.827, "structure_is_from": "the Materials Project"}], "energy_above_that_mixture_meV_per_atom": 242}, "structure": {"cell": {"a": 7.196, "b": 9.645, "c": 12.383, "alpha": 73.26, "beta": 91.62, "gamma": 87.51}, "sites": [["C", "2i", 0.0425, 0.0915, 0.3592], ["C", "2i", 0.0643, 0.1121, 0.7478], ["C", "2i", 0.1246, 0.9073, 0.2688], ["C", "2i", 0.1444, 0.9326, 0.6565], ["C", "2i", 0.1308, 0.7551, 0.9624], ["C", "2i", 0.1462, 0.8156, 0.0493], ["C", "2i", 0.1763, 1.0102, 0.3222], ["C", "2i", 0.2002, 0.0331, 0.7099], ["C", "2i", 0.1868, 0.5473, 0.8877], ["C", "2i", 0.1956, 0.6106, 0.9772], ["C", "2i", 0.2294, 0.7355, 0.1546], ["C", "2i", 0.2479, 0.4062, 0.903], ["C", "2i", 0.2598, 0.4554, 0.3739], ["C", "2i", 0.2715, 0.5258, 0.0851], ["C", "2i", 0.2715, 0.8128, 0.2402], ["C", "2i", 0.2888, 0.5912, 0.1738], ["C", "2i", 0.3156, 0.3225, 0.0109], ["C", "2i", 0.3282, 0.3788, 0.1004], ["C", "2i", 0.3652, 0.5041, 0.2856], ["H", "2i", 0.082, 0.1703, 0.4017], ["H", "2i", 0.106, 0.1918, 0.7886], ["H", "2i", 0.0694, 0.8176, 0.8811], ["H", "2i", 0.1029, 0.9281, 0.037], ["H", "2i", 0.1306, 0.6127, 0.8059], ["H", "2i", 0.2444, 0.3582, 0.8341], ["H", "2i", 0.3229, 1.0244, 0.3356], ["H", "2i", 0.346, 0.0515, 0.7206], ["H", "2i", 0.3828, 0.3116, 0.1821], ["H", "2i", 0.5134, 0.4751, 0.2975], ["O", "2i", 0.4279, 0.7986, 0.2851], ["Br", "2i", 0.3288, 0.827, 0.6016], ["Cl", "2i", 0.0214, 0.4883, 0.367], ["Cl", "2i", 0.3491, 0.3537, 0.5045], ["Cl", "2i", 0.3829, 0.1417, 0.0298]], "relaxed_in": "r²SCAN+rVV10", "before_relaxation": {"source": "a measured one from the Crystallography Open Database", "space_group": "P-1", "cell": {"a": 7.365, "b": 10.103, "c": 12.68, "alpha": 73.12, "beta": 89.99, "gamma": 85.12}, "sites": [["C", "2i", 0.034, 0.0652, 0.3537], ["C", "2i", 0.0532, 0.1258, 0.7526], ["C", "2i", 0.1282, 0.8871, 0.2668], ["C", "2i", 0.1452, 0.9543, 0.6639], ["C", "2i", 0.1537, 0.7385, 0.9635], ["C", "2i", 0.1682, 0.7998, 0.0465], ["C", "2i", 0.1701, 0.9842, 0.3193], ["C", "2i", 0.193, 0.0486, 0.7167], ["C", "2i", 0.1983, 0.5321, 0.8946], ["C", "2i", 0.207, 0.5967, 0.9808], ["C", "2i", 0.2412, 0.7221, 0.1507], ["C", "2i", 0.2535, 0.3939, 0.9127], ["C", "2i", 0.2651, 0.4458, 0.371], ["C", "2i", 0.2759, 0.5126, 0.0884], ["C", "2i", 0.2799, 0.7964, 0.235], ["C", "2i", 0.2922, 0.5797, 0.174], ["C", "2i", 0.3142, 0.3132, 0.0192], ["C", "2i", 0.3256, 0.3691, 0.106], ["C", "2i", 0.3631, 0.4953, 0.2853], ["H", "2i", 0.0632, 0.131, 0.3878], ["H", "2i", 0.0828, 0.1876, 0.7906], ["H", "2i", 0.1078, 0.7919, 0.8945], ["H", "2i", 0.1295, 0.8933, 0.0336], ["H", "2i", 0.1544, 0.5848, 0.8249], ["H", "2i", 0.2508, 0.3539, 0.8553], ["H", "2i", 0.2916, 0.9951, 0.3317], ["H", "2i", 0.3147, 0.0603, 0.728], ["H", "2i", 0.3657, 0.3131, 0.1754], ["H", "2i", 0.4888, 0.476, 0.2944], ["O", "2i", 0.4323, 0.7851, 0.2762], ["Br", "2i", 0.3327, 0.8451, 0.6142], ["Cl", "2i", 0.029, 0.4676, 0.3667], ["Cl", "2i", 0.3549, 0.35, 0.5009], ["Cl", "2i", 0.3753, 0.1347, 0.0414]]}}, "measured": ["Measured at 298 K: a = 7.365 Å, b = 10.103 Å, c = 12.680 Å, α = 73.12°, β = 89.99° and γ = 85.12° (Wu et al., Chemical communications (Cambridge, England), 2021; COD 7127797). The relaxed volume is 8.7% smaller. In the measured cell, the relaxed fractional coordinates put the farthest atom 0.51 Å from its measured place. One C atom's nearest C in the measured crystal lies at 1.30 Å, and in the relaxed one those two lie 1.33 Å apart. Either the calculation or the measurement may be at fault, since published coordinates are often much less sure than the cell."], "notes_on_the_results": {"notes": ["DFT reaches this structure both by itself and after a learned potential has taken the relaxation's first steps. No distortion of lower symmetry was looked for, except any that an order of spins or orbitals brings, so the crystal may be unstable against one.", "Its volume ends 9% smaller than in the measured structure from which it began. The calculation leaves out thermal and zero-point expansion.", "The strongest bonds, judged by their lengths, form separate C₁₉H₁₀OBrCl₃ groups, and the shortest contact between those is H–H at 1.99 Å. Between atoms other than H it is O–Cl at 2.98 Å.", "No moments survive from a start with parallel spins.", "The band gap is indirect, from the zone-boundary point k = (0.5, 0.5, 0) to the zone-boundary point k = (0, 0.5, 0.5). The least direct gap lies at a point near k = (−0.24, 0.39, 0.54). Here k is in the reciprocal axes of the conventional cell."]}, "run_times": {"relaxation_and_ground_state": ["The learned potential PET-MAD, first guess at the structure, which DFT may not use (68 atoms): 34 s on 4 vCPUs (Intel Xeon).", "r²SCAN+rVV10 single point, 2 runs (68 atoms, 12 k-points, spin-polarised): 20 to 22 s each on 16 vCPUs.", "r²SCAN+rVV10 relaxation, 3 runs (68 atoms): from 36 s (8 k-points, 14 steps) to 42 s (60 k-points, 2 steps) on 16 vCPUs, summing to 2.0 min.", "r²SCAN+rVV10 single point with band energies, 3 runs (68 atoms, 18 k-points): from 19 s (bands at 15 k-points) to 48 s (bands at 84 k-points) on 16 vCPUs, summing to 1.8 min.", "Together these used 74 vCPU-minutes."]}}